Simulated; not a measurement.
{"material": "amorphous Ta₀.₇La₀.₃O₁.₆N₀.₄ on GaN", "family": "amorphous insulators on GaN and silicon carbide", "design": {"channel": "GaN", "host": "Ta", "guest": "La", "share": 0.3, "nitrogen": 0.2}, "what": "one periodic stack of amorphous Ta₀.₇La₀.₃O₁.₆N₀.₄ and GaN(0001), with two interfaces", "formula": "Ga120La10Ta23H18N135O59", "method": "Quenched from the melt with the learned potential PET-MAD, and partly relaxed in r²SCAN with the channel's inner planes held. The barriers use this stack's line-up, HSE06 edges for the channel, and dielectric-dependent PBE0 edges for the vibrating glass. The channel is two mirrored halves, whose backs are capped with hydrogen and face each other across a gap.", "check_against_measurements": {"summary": "Barriers for holes were compared with 18 photoemission values from three groups, mostly of simple oxides on GaN. A change of insulator within one group's values was 0.63 eV off, against 1.03 eV for predicting no change, but among the metal oxides alone it was hardly better than predicting no change. Barriers for electrons failed the same check (1.6 eV off, no better than no change), and oxynitrides, the interface's own dipole and the other properties are unchecked.", "properties": {"barrier for holes": {"bar": "missed, with an error in a change of 0.63 eV, where 0.5 was allowed and predicting no change gives 1.03", "least_change_taken_as_resolved": "0.65 eV"}}, "failed": {"barrier for electrons": "an error in a change of 1.63 eV, against a bar of 0.50 and 1.60 for predicting no change"}}, "known_limit": "Against 12 measured cases on GaN and SiC, ten of this method's conduction edges were within about 0.8 eV, as often high as low. MgO's was about 3 eV too low, and that of an oxide of Al and Ti 1.5 eV too high. So a change in the barrier for electrons between insulators was no better than predicting none.", "caveats": ["By our own rule, a cell is partly crystallised if its cations' strongest Bragg peak is over half a perfect crystal's. Glassy ones have 0.15 to 0.4 of it, and some lie between.", "The hybrid's gaps of these glasses can miss those of real films by about 2 eV either way. Silica's is 9.9 eV against a measured 8.9 (Afanas'ev and Stesmans, 2000), and MgO's barriers on GaN are 2.3 eV for holes and 0.1 for electrons, against a measured 1.2 and 2.8 (Supardan and colleagues, 2019)."], "against_photoemission": "This very pair wasn't compared. In the check's Ta₂O₅ on GaN, the insulator's conduction edge over the channel's valence edge is 0.78 eV above one group's measured value, and the barrier for holes is 0.44 eV above one group's measured value. Nitrogen moves the valence edge, and this design may miss by another amount.", "quench_ps": 13.8, "partly_crystallised": false, "strongest_bragg_peak_of_the_cations": 0.193, "barriers_ev": {"electrons": 1.138, "holes": -0.043}, "r2scan_gap_at_one_k_point_ev": 2.087, "largest_force_left_ev_angstrom": 0.444, "structure_from_learned_potential": {"lattice_angstrom": [[9.567, 5.524, 0.0], [-9.567, 5.524, 0.0], [0.0, 0.0, 45.51]], "sites_fractional": [["Ga", 0.996, 0.5033, 0.6142], ["Ga", 0.1652, 0.8351, 0.6167], ["Ga", 0.997, 0.0049, 0.6158], ["Ga", 0.1653, 0.3356, 0.6168], ["Ga", 0.3278, 0.6667, 0.6147], ["Ga", 0.3326, 0.1636, 0.619], ["Ga", 0.4977, 0.5034, 0.6155], ["Ga", 0.664, 0.8344, 0.6158], ["Ga", 0.498, 0.0013, 0.6151], ["Ga", 0.6649, 0.3361, 0.6141], ["Ga", 0.8304, 0.6699, 0.6146], ["Ga", 0.8314, 0.1693, 0.6157], ["N", 0.1629, 0.6692, 0.601], ["N", 0.331, 0.0009, 0.6019], ["N", 0.1694, 0.1701, 0.6035], ["N", 0.3296, 0.4997, 0.6019], ["N", 0.4958, 0.8325, 0.6018], ["N", 0.4937, 0.3331, 0.6032], ["N", 0.6632, 0.6682, 0.6014], ["N", 0.8301, 0.002, 0.6015], ["N", 0.6655, 0.1689, 0.6016], ["N", 0.8311, 0.5036, 0.6005], ["N", 0.9995, 0.8384, 0.603], ["N", 0.9991, 0.3356, 0.6028], ["Ga", 0.1665, 0.6675, 0.5588], ["Ga", 0.3329, 0.0003, 0.5594], ["Ga", 0.1681, 0.1674, 0.5601], ["Ga", 0.3327, 0.4997, 0.5592], ["Ga", 0.4996, 0.8332, 0.5592], ["Ga", 0.4982, 0.3327, 0.5598], ["Ga", 0.6661, 0.6669, 0.5589], ["Ga", 0.8329, 0.0, 0.5591], ["Ga", 0.6667, 0.1667, 0.559], ["Ga", 0.8332, 0.5006, 0.5585], ["Ga", 0.0005, 0.8342, 0.5596], ["Ga", 0.0001, 0.3334, 0.5594], ["N", 0.0, 0.5, 0.5454], ["N", 0.1667, 0.8333, 0.5454], ["N", 0.0, 0.0, 0.5454], ["N", 0.1667, 0.3333, 0.5454], ["N", 0.3333, 0.6667, 0.5454], ["N", 0.3333, 0.1667, 0.5454], ["N", 0.5, 0.5, 0.5454], ["N", 0.6667, 0.8333, 0.5454], ["N", 0.5, 0.0, 0.5454], ["N", 0.6667, 0.3333, 0.5454], ["N", 0.8333, 0.6667, 0.5454], ["N", 0.8333, 0.1667, 0.5454], ["Ga", 0.0, 0.5, 0.5024], ["Ga", 0.1667, 0.8333, 0.5024], ["Ga", 0.0, 0.0, 0.5024], ["Ga", 0.1667, 0.3333, 0.5024], ["Ga", 0.3333, 0.6667, 0.5024], ["Ga", 0.3333, 0.1667, 0.5024], ["Ga", 0.5, 0.5, 0.5024], ["Ga", 0.6667, 0.8333, 0.5024], ["Ga", 0.5, 0.0, 0.5024], ["Ga", 0.6667, 0.3333, 0.5024], ["Ga", 0.8333, 0.6667, 0.5024], ["Ga", 0.8333, 0.1667, 0.5024], ["N", 0.1667, 0.6667, 0.4883], ["N", 0.3333, 1.0, 0.4883], ["N", 0.1667, 0.1667, 0.4883], ["N", 0.3333, 0.5, 0.4883], ["N", 0.5, 0.8333, 0.4883], ["N", 0.5, 0.3333, 0.4883], ["N", 0.6667, 0.6667, 0.4883], ["N", 0.8333, 1.0, 0.4883], ["N", 0.6667, 0.1667, 0.4883], ["N", 0.8333, 0.5, 0.4883], ["N", 0.0, 0.8333, 0.4883], ["N", 1.0, 0.3333, 0.4883], ["Ga", 0.1667, 0.6667, 0.4453], ["Ga", 0.3333, 1.0, 0.4453], ["Ga", 0.1667, 0.1667, 0.4453], ["Ga", 0.3333, 0.5, 0.4453], ["Ga", 0.5, 0.8333, 0.4453], ["Ga", 0.5, 0.3333, 0.4453], ["Ga", 0.6667, 0.6667, 0.4453], ["Ga", 0.8333, 1.0, 0.4453], ["Ga", 0.6667, 0.1667, 0.4453], ["Ga", 0.8333, 0.5, 0.4453], ["Ga", 0.0, 0.8333, 0.4453], ["Ga", 1.0, 0.3333, 0.4453], ["N", 0.0, 0.5, 0.4312], ["N", 0.1667, 0.8333, 0.4312], ["N", 0.0, 0.0, 0.4312], ["N", 0.1667, 0.3333, 0.4312], ["N", 0.3333, 0.6667, 0.4312], ["N", 0.3333, 0.1667, 0.4312], ["N", 0.5, 0.5, 0.4312], ["N", 0.6667, 0.8333, 0.4312], ["N", 0.5, 0.0, 0.4312], ["N", 0.6667, 0.3333, 0.4312], ["N", 0.8333, 0.6667, 0.4312], ["N", 0.8333, 0.1667, 0.4312], ["Ga", 0.0, 0.5, 0.3882], ["Ga", 0.1667, 0.8333, 0.3882], ["Ga", 0.0, 0.0, 0.3882], ["Ga", 0.1667, 0.3333, 0.3882], ["Ga", 0.3333, 0.6667, 0.3882], ["Ga", 0.3333, 0.1667, 0.3882], ["Ga", 0.5, 0.5, 0.3882], ["Ga", 0.6667, 0.8333, 0.3882], ["Ga", 0.5, 0.0, 0.3882], ["Ga", 0.6667, 0.3333, 0.3882], ["Ga", 0.8333, 0.6667, 0.3882], ["Ga", 0.8333, 0.1667, 0.3882], ["N", 0.1667, 0.6667, 0.3742], ["N", 0.3333, 1.0, 0.3742], ["N", 0.1667, 0.1667, 0.3742], ["N", 0.3333, 0.5, 0.3742], ["N", 0.5, 0.8333, 0.3742], ["N", 0.5, 0.3333, 0.3742], ["N", 0.6667, 0.6667, 0.3742], ["N", 0.8333, 1.0, 0.3742], ["N", 0.6667, 0.1667, 0.3742], ["N", 0.8333, 0.5, 0.3742], ["N", 0.0, 0.8333, 0.3742], ["N", 1.0, 0.3333, 0.3742], ["H", 0.3333, 1.0, 0.3518], ["H", 0.1667, 0.1667, 0.3518], ["H", 0.3333, 0.5, 0.3518], ["H", 0.5, 0.8333, 0.3518], ["H", 0.6667, 0.6667, 0.3518], ["H", 0.6667, 0.1667, 0.3518], ["H", 0.8333, 0.5, 0.3518], ["H", 0.0, 0.8333, 0.3518], ["H", 1.0, 0.3333, 0.3518], ["Ga", 0.0082, 0.5001, 0.0036], ["Ga", 0.1644, 0.8259, 0.9997], ["Ga", 0.9994, 0.0018, 0.9985], ["Ga", 0.1631, 0.3261, 0.0083], ["Ga", 0.3445, 0.6626, 0.9988], ["Ga", 0.3407, 0.165, 0.9947], ["Ga", 0.5028, 0.5118, 0.0001], ["Ga", 0.6632, 0.8206, 0.9972], ["Ga", 0.4999, 0.9903, 0.9978], ["Ga", 0.6721, 0.3328, 0.9978], ["Ga", 0.8409, 0.667, 0.0082], ["Ga", 0.8241, 0.1573, 0.0014], ["N", 0.1745, 0.6665, 0.015], ["N", 0.3329, 0.9965, 0.0116], ["N", 0.1725, 0.1626, 0.0126], ["N", 0.3279, 0.4922, 0.0155], ["N", 0.5037, 0.8306, 0.0143], ["N", 0.5039, 0.3386, 0.01], ["N", 0.6758, 0.6661, 0.0158], ["N", 0.8322, 0.9946, 0.0141], ["N", 0.6603, 0.1638, 0.0141], ["N", 0.8372, 0.4974, 0.0143], ["N", 0.0043, 0.8385, 0.014], ["N", 0.9956, 0.3257, 0.0154], ["Ga", 0.1691, 0.6679, 0.0573], ["Ga", 0.3343, 0.9999, 0.0557], ["Ga", 0.168, 0.1638, 0.0572], ["Ga", 0.334, 0.5014, 0.0584], ["Ga", 0.5009, 0.8337, 0.0566], ["Ga", 0.5002, 0.3337, 0.0554], ["Ga", 0.6665, 0.6678, 0.0583], ["Ga", 0.8326, 0.9984, 0.0566], ["Ga", 0.6648, 0.1655, 0.0568], ["Ga", 0.8326, 0.4976, 0.0582], ["Ga", 0.0026, 0.8361, 0.0578], ["Ga", 0.998, 0.3318, 0.0587], ["N", 0.0, 0.5, 0.0711], ["N", 0.1667, 0.8333, 0.0711], ["N", 0.0, 0.0, 0.0711], ["N", 0.1667, 0.3333, 0.0711], ["N", 0.3333, 0.6667, 0.0711], ["N", 0.3333, 0.1667, 0.0711], ["N", 0.5, 0.5, 0.0711], ["N", 0.6667, 0.8333, 0.0711], ["N", 0.5, 0.0, 0.0711], ["N", 0.6667, 0.3333, 0.0711], ["N", 0.8333, 0.6667, 0.0711], ["N", 0.8333, 0.1667, 0.0711], ["Ga", 0.0, 0.5, 0.1141], ["Ga", 0.1667, 0.8333, 0.1141], ["Ga", 0.0, 0.0, 0.1141], ["Ga", 0.1667, 0.3333, 0.1141], ["Ga", 0.3333, 0.6667, 0.1141], ["Ga", 0.3333, 0.1667, 0.1141], ["Ga", 0.5, 0.5, 0.1141], ["Ga", 0.6667, 0.8333, 0.1141], ["Ga", 0.5, 0.0, 0.1141], ["Ga", 0.6667, 0.3333, 0.1141], ["Ga", 0.8333, 0.6667, 0.1141], ["Ga", 0.8333, 0.1667, 0.1141], ["N", 0.1667, 0.6667, 0.1282], ["N", 0.3333, 1.0, 0.1282], ["N", 0.1667, 0.1667, 0.1282], ["N", 0.3333, 0.5, 0.1282], ["N", 0.5, 0.8333, 0.1282], ["N", 0.5, 0.3333, 0.1282], ["N", 0.6667, 0.6667, 0.1282], ["N", 0.8333, 1.0, 0.1282], ["N", 0.6667, 0.1667, 0.1282], ["N", 0.8333, 0.5, 0.1282], ["N", 0.0, 0.8333, 0.1282], ["N", 1.0, 0.3333, 0.1282], ["Ga", 0.1667, 0.6667, 0.1712], ["Ga", 0.3333, 1.0, 0.1712], ["Ga", 0.1667, 0.1667, 0.1712], ["Ga", 0.3333, 0.5, 0.1712], ["Ga", 0.5, 0.8333, 0.1712], ["Ga", 0.5, 0.3333, 0.1712], ["Ga", 0.6667, 0.6667, 0.1712], ["Ga", 0.8333, 1.0, 0.1712], ["Ga", 0.6667, 0.1667, 0.1712], ["Ga", 0.8333, 0.5, 0.1712], ["Ga", 0.0, 0.8333, 0.1712], ["Ga", 1.0, 0.3333, 0.1712], ["N", 0.0, 0.5, 0.1853], ["N", 0.1667, 0.8333, 0.1853], ["N", 0.0, 0.0, 0.1853], ["N", 0.1667, 0.3333, 0.1853], ["N", 0.3333, 0.6667, 0.1853], ["N", 0.3333, 0.1667, 0.1853], ["N", 0.5, 0.5, 0.1853], ["N", 0.6667, 0.8333, 0.1853], ["N", 0.5, 0.0, 0.1853], ["N", 0.6667, 0.3333, 0.1853], ["N", 0.8333, 0.6667, 0.1853], ["N", 0.8333, 0.1667, 0.1853], ["Ga", 0.0, 0.5, 0.2283], ["Ga", 0.1667, 0.8333, 0.2283], ["Ga", 0.0, 0.0, 0.2283], ["Ga", 0.1667, 0.3333, 0.2283], ["Ga", 0.3333, 0.6667, 0.2283], ["Ga", 0.3333, 0.1667, 0.2283], ["Ga", 0.5, 0.5, 0.2283], ["Ga", 0.6667, 0.8333, 0.2283], ["Ga", 0.5, 0.0, 0.2283], ["Ga", 0.6667, 0.3333, 0.2283], ["Ga", 0.8333, 0.6667, 0.2283], ["Ga", 0.8333, 0.1667, 0.2283], ["N", 0.1667, 0.6667, 0.2423], ["N", 0.3333, 1.0, 0.2423], ["N", 0.1667, 0.1667, 0.2423], ["N", 0.3333, 0.5, 0.2423], ["N", 0.5, 0.8333, 0.2423], ["N", 0.5, 0.3333, 0.2423], ["N", 0.6667, 0.6667, 0.2423], ["N", 0.8333, 1.0, 0.2423], ["N", 0.6667, 0.1667, 0.2423], ["N", 0.8333, 0.5, 0.2423], ["N", 0.0, 0.8333, 0.2423], ["N", 1.0, 0.3333, 0.2423], ["H", 0.3333, 1.0, 0.2647], ["H", 0.1667, 0.1667, 0.2647], ["H", 0.3333, 0.5, 0.2647], ["H", 0.5, 0.8333, 0.2647], ["H", 0.6667, 0.6667, 0.2647], ["H", 0.6667, 0.1667, 0.2647], ["H", 0.8333, 0.5, 0.2647], ["H", 0.0, 0.8333, 0.2647], ["H", 1.0, 0.3333, 0.2647], ["N", 0.4093, 0.6923, 0.8191], ["Ta", 0.6679, 0.9983, 0.6761], ["N", 0.7212, 0.9797, 0.9032], ["Ta", 0.1491, 0.6622, 0.9372], ["O", 0.5755, 0.9632, 0.7112], ["N", 0.9309, 0.1488, 0.8549], ["O", 0.8365, 0.0424, 0.7032], ["Ta", 0.5482, 0.6495, 0.8249], ["N", 0.5089, 0.0061, 0.6567], ["O", 0.7326, 0.8741, 0.9579], ["N", 0.6602, 0.8388, 0.6573], ["O", 0.1508, 0.034, 0.7865], ["O", 0.7463, 0.4889, 0.8132], ["O", 0.8296, 0.1676, 0.657], ["Ta", 0.6453, 0.6832, 0.685], ["N", 0.4819, 0.4992, 0.8526], ["N", 0.9331, 0.9877, 0.7595], ["O", 0.0133, 0.4895, 0.9633], ["Ta", 0.9448, 0.8707, 0.7944], ["O", 0.965, 0.5024, 0.7655], ["O", 0.5061, 0.6435, 0.9739], ["O", 0.8944, 0.6486, 0.8664], ["N", 0.4821, 0.6638, 0.7064], ["La", 0.159, 0.572, 0.8038], ["O", 0.9846, 0.3038, 0.72], ["O", 0.201, 0.539, 0.7047], ["La", 0.753, 0.404, 0.8604], ["O", 0.4993, 0.5461, 0.9155], ["O", 0.3344, 0.3751, 0.7097], ["Ta", 0.8756, 0.3355, 0.9375], ["O", 0.9842, 0.5274, 0.6545], ["N", 0.6657, 0.5296, 0.6999], ["O", 0.1744, 0.7104, 0.8468], ["O", 0.356, 0.1526, 0.9542], ["O", 0.9481, 0.9658, 0.9013], ["O", 0.4663, 0.961, 0.8715], ["O", 0.7602, 0.0359, 0.8028], ["Ta", 0.3497, 0.9785, 0.6795], ["La", 0.1705, 0.2828, 0.7558], ["O", 0.6849, 0.4157, 0.7528], ["O", 0.2466, 0.2801, 0.8927], ["Ta", 0.6986, 0.5465, 0.7808], ["O", 0.7116, 0.3343, 0.9575], ["La", 0.1726, 0.0424, 0.9192], ["O", 0.2143, 0.7377, 0.758], ["O", 0.3638, 0.2272, 0.758], ["O", 0.9805, 0.4122, 0.8403], ["Ta", 0.8259, 0.9648, 0.8713], ["Ta", 0.9762, 0.9461, 0.7234], ["O", 0.1114, 0.8907, 0.736], ["Ta", 0.2901, 0.0366, 0.7622], ["Ta", 0.007, 0.1775, 0.6827], ["O", 0.2572, 0.8642, 0.9206], ["Ta", 0.8572, 0.0383, 0.9361], ["O", 0.4839, 0.5326, 0.6561], ["O", 0.2872, 0.6552, 0.9589], ["N", 0.1068, 0.1302, 0.71], ["O", 0.8099, 0.6654, 0.6549], ["Ta", 0.8805, 0.2166, 0.8215], ["O", 0.0324, 0.3047, 0.7925], ["N", 0.9829, 0.6094, 0.7087], ["La", 0.5082, 0.3041, 0.7161], ["O", 0.8062, 0.8063, 0.7067], ["O", 0.1614, 0.3401, 0.6591], ["O", 0.4076, 0.0118, 0.7859], ["O", 0.7647, 0.2795, 0.9035], ["O", 0.0171, 0.0353, 0.9576], ["N", 0.8203, 0.1633, 0.9601], ["O", 0.7078, 0.2087, 0.8314], ["O", 0.9989, 0.0516, 0.6546], ["O", 0.3407, 0.1282, 0.6596], ["La", 0.1038, 0.3865, 0.8815], ["O", 0.2795, 0.6252, 0.6541], ["O", 0.3699, 0.0543, 0.7193], ["O", 0.9884, 0.2508, 0.9196], ["O", 0.7529, 0.3338, 0.703], ["O", 0.8631, 0.7035, 0.7572], ["Ta", 0.8585, 0.3526, 0.7368], ["N", 0.0298, 0.7582, 0.8014], ["Ta", 0.4405, 0.4042, 0.8887], ["Ta", 0.039, 0.7856, 0.846], ["O", 0.4895, 0.8101, 0.7634], ["O", 0.012, 0.5129, 0.9113], ["O", 0.5218, 0.5208, 0.7892], ["O", 0.2732, 0.6639, 0.9006], ["O", 0.3021, 0.7973, 0.7039], ["Ta", 0.329, 0.4996, 0.6839], ["O", 0.5319, 0.2998, 0.8904], ["O", 0.6772, 0.3688, 0.6532], ["O", 0.6709, 0.8223, 0.8492], ["O", 0.0897, 0.762, 0.9618], ["N", 0.1789, 0.9249, 0.8716], ["Ta", 0.1468, 0.657, 0.6794], ["O", 0.2754, 0.5333, 0.7594], ["N", 0.1846, 0.8291, 0.6584], ["O", 0.7435, 0.1999, 0.7574], ["La", 0.5396, 0.1296, 0.9266], ["Ta", 0.801, 0.5101, 0.6788], ["Ta", 0.025, 0.6842, 0.748], ["O", 0.9528, 0.9069, 0.8355], ["La", 0.5332, 0.9582, 0.8208], ["O", 0.7403, 0.7471, 0.7982], ["Ta", 0.3578, 0.6975, 0.7371], ["La", 0.5119, 0.7527, 0.93], ["O", 0.5059, 0.96, 0.9582], ["Ta", 0.2842, 0.8301, 0.8796], ["La", 0.713, 0.9794, 0.7522]]}, "structure_after_r2scan": {"lattice_angstrom": [[9.567, 5.524, 0.0], [-9.567, 5.524, 0.0], [0.0, 0.0, 45.51]], "sites_fractional": [["Ga", 0.9963, 0.5029, 0.6143], ["Ga", 0.1661, 0.8359, 0.6167], ["Ga", 0.9982, 0.0047, 0.6158], ["Ga", 0.1667, 0.3357, 0.6167], ["Ga", 0.3284, 0.6668, 0.6149], ["Ga", 0.3339, 0.1647, 0.6186], ["Ga", 0.4982, 0.5052, 0.6169], ["Ga", 0.6654, 0.8345, 0.6177], ["Ga", 0.4996, 0.0011, 0.6158], ["Ga", 0.6666, 0.3365, 0.615], ["Ga", 0.8326, 0.6704, 0.6158], ["Ga", 0.8316, 0.1691, 0.6162], ["N", 0.1637, 0.6692, 0.6011], ["N", 0.3331, 0.0014, 0.6019], ["N", 0.1703, 0.1705, 0.6032], ["N", 0.3308, 0.5002, 0.602], ["N", 0.4978, 0.8323, 0.6024], ["N", 0.4963, 0.3357, 0.6038], ["N", 0.6647, 0.6688, 0.6025], ["N", 0.8302, 0.0018, 0.602], ["N", 0.6664, 0.1692, 0.6019], ["N", 0.8317, 0.5043, 0.6008], ["N", 0.0001, 0.8382, 0.6029], ["N", 0.9996, 0.3351, 0.603], ["Ga", 0.1665, 0.6676, 0.5589], ["Ga", 0.3333, 0.0003, 0.5595], ["Ga", 0.168, 0.1674, 0.56], ["Ga", 0.333, 0.4998, 0.5594], ["Ga", 0.5001, 0.8333, 0.5597], ["Ga", 0.4986, 0.3333, 0.5602], ["Ga", 0.6663, 0.6672, 0.5597], ["Ga", 0.8325, 0.9998, 0.5595], ["Ga", 0.6667, 0.1668, 0.5593], ["Ga", 0.8331, 0.5008, 0.5588], ["Ga", 0.0004, 0.834, 0.5597], ["Ga", 0.0001, 0.3333, 0.5596], ["N", 0.0, 0.5, 0.5454], ["N", 0.1667, 0.8333, 0.5454], ["N", 0.0, 0.0, 0.5454], ["N", 0.1667, 0.3333, 0.5454], ["N", 0.3333, 0.6667, 0.5454], ["N", 0.3333, 0.1667, 0.5454], ["N", 0.5, 0.5, 0.5454], ["N", 0.6667, 0.8333, 0.5454], ["N", 0.5, 0.0, 0.5454], ["N", 0.6667, 0.3333, 0.5454], ["N", 0.8333, 0.6667, 0.5454], ["N", 0.8333, 0.1667, 0.5454], ["Ga", 0.0, 0.5, 0.5024], ["Ga", 0.1667, 0.8333, 0.5024], ["Ga", 0.0, 0.0, 0.5024], ["Ga", 0.1667, 0.3333, 0.5024], ["Ga", 0.3333, 0.6667, 0.5024], ["Ga", 0.3333, 0.1667, 0.5024], ["Ga", 0.5, 0.5, 0.5024], ["Ga", 0.6667, 0.8333, 0.5024], ["Ga", 0.5, 0.0, 0.5024], ["Ga", 0.6667, 0.3333, 0.5024], ["Ga", 0.8333, 0.6667, 0.5024], ["Ga", 0.8333, 0.1667, 0.5024], ["N", 0.1667, 0.6667, 0.4883], ["N", 0.3333, 1.0, 0.4883], ["N", 0.1667, 0.1667, 0.4883], ["N", 0.3333, 0.5, 0.4883], ["N", 0.5, 0.8333, 0.4883], ["N", 0.5, 0.3333, 0.4883], ["N", 0.6667, 0.6667, 0.4883], ["N", 0.8333, 1.0, 0.4883], ["N", 0.6667, 0.1667, 0.4883], ["N", 0.8333, 0.5, 0.4883], ["N", 0.0, 0.8333, 0.4883], ["N", 1.0, 0.3333, 0.4883], ["Ga", 0.1667, 0.6667, 0.4453], ["Ga", 0.3333, 1.0, 0.4453], ["Ga", 0.1667, 0.1667, 0.4453], ["Ga", 0.3333, 0.5, 0.4453], ["Ga", 0.5, 0.8333, 0.4453], ["Ga", 0.5, 0.3333, 0.4453], ["Ga", 0.6667, 0.6667, 0.4453], ["Ga", 0.8333, 1.0, 0.4453], ["Ga", 0.6667, 0.1667, 0.4453], ["Ga", 0.8333, 0.5, 0.4453], ["Ga", 0.0, 0.8333, 0.4453], ["Ga", 1.0, 0.3333, 0.4453], ["N", 0.0, 0.5, 0.4312], ["N", 0.1667, 0.8333, 0.4312], ["N", 0.0, 0.0, 0.4312], ["N", 0.1667, 0.3333, 0.4312], ["N", 0.3333, 0.6667, 0.4312], ["N", 0.3333, 0.1667, 0.4312], ["N", 0.5, 0.5, 0.4312], ["N", 0.6667, 0.8333, 0.4312], ["N", 0.5, 0.0, 0.4312], ["N", 0.6667, 0.3333, 0.4312], ["N", 0.8333, 0.6667, 0.4312], ["N", 0.8333, 0.1667, 0.4312], ["Ga", 0.0, 0.5, 0.3882], ["Ga", 0.1667, 0.8333, 0.3882], ["Ga", 0.0, 0.0, 0.3882], ["Ga", 0.1667, 0.3333, 0.3882], ["Ga", 0.3333, 0.6667, 0.3882], ["Ga", 0.3333, 0.1667, 0.3882], ["Ga", 0.5, 0.5, 0.3882], ["Ga", 0.6667, 0.8333, 0.3882], ["Ga", 0.5, 0.0, 0.3882], ["Ga", 0.6667, 0.3333, 0.3882], ["Ga", 0.8333, 0.6667, 0.3882], ["Ga", 0.8333, 0.1667, 0.3882], ["N", 0.1667, 0.6667, 0.3742], ["N", 0.3333, 1.0, 0.3742], ["N", 0.1667, 0.1667, 0.3742], ["N", 0.3333, 0.5, 0.3742], ["N", 0.5, 0.8333, 0.3742], ["N", 0.5, 0.3333, 0.3742], ["N", 0.6667, 0.6667, 0.3742], ["N", 0.8333, 1.0, 0.3742], ["N", 0.6667, 0.1667, 0.3742], ["N", 0.8333, 0.5, 0.3742], ["N", 0.0, 0.8333, 0.3742], ["N", 1.0, 0.3333, 0.3742], ["H", 0.3333, 1.0, 0.3518], ["H", 0.1667, 0.1667, 0.3518], ["H", 0.3333, 0.5, 0.3518], ["H", 0.5, 0.8333, 0.3518], ["H", 0.6667, 0.6667, 0.3518], ["H", 0.6667, 0.1667, 0.3518], ["H", 0.8333, 0.5, 0.3518], ["H", 0.0, 0.8333, 0.3518], ["H", 1.0, 0.3333, 0.3518], ["Ga", 0.0089, 0.5006, 0.0033], ["Ga", 0.1654, 0.8252, 0.9992], ["Ga", 0.9989, 0.0011, 0.9986], ["Ga", 0.1632, 0.3261, 0.0077], ["Ga", 0.3467, 0.6629, 0.9985], ["Ga", 0.3415, 0.1637, 0.9948], ["Ga", 0.5036, 0.5116, 0.9999], ["Ga", 0.663, 0.821, 0.997], ["Ga", 0.5006, 0.9915, 0.9974], ["Ga", 0.673, 0.3316, 0.9974], ["Ga", 0.8414, 0.6669, 0.0073], ["Ga", 0.8245, 0.1573, 0.0013], ["N", 0.1751, 0.6664, 0.0151], ["N", 0.3332, 0.9955, 0.012], ["N", 0.173, 0.1628, 0.0128], ["N", 0.3284, 0.4916, 0.0156], ["N", 0.5044, 0.8317, 0.0144], ["N", 0.5049, 0.3386, 0.0102], ["N", 0.6769, 0.6663, 0.0157], ["N", 0.8328, 0.9948, 0.0144], ["N", 0.6605, 0.1635, 0.0143], ["N", 0.8378, 0.4977, 0.0144], ["N", 0.0051, 0.8376, 0.014], ["N", 0.9965, 0.3266, 0.0156], ["Ga", 0.1693, 0.6681, 0.057], ["Ga", 0.3343, 0.9994, 0.0554], ["Ga", 0.1682, 0.164, 0.0568], ["Ga", 0.3338, 0.5013, 0.0581], ["Ga", 0.501, 0.834, 0.0564], ["Ga", 0.5005, 0.3338, 0.055], ["Ga", 0.667, 0.668, 0.0579], ["Ga", 0.8327, 0.9985, 0.0565], ["Ga", 0.6646, 0.1654, 0.0566], ["Ga", 0.8327, 0.4978, 0.0577], ["Ga", 0.0025, 0.8359, 0.0574], ["Ga", 0.9981, 0.3319, 0.0583], ["N", 0.0, 0.5, 0.0711], ["N", 0.1667, 0.8333, 0.0711], ["N", 0.0, 0.0, 0.0711], ["N", 0.1667, 0.3333, 0.0711], ["N", 0.3333, 0.6667, 0.0711], ["N", 0.3333, 0.1667, 0.0711], ["N", 0.5, 0.5, 0.0711], ["N", 0.6667, 0.8333, 0.0711], ["N", 0.5, 0.0, 0.0711], ["N", 0.6667, 0.3333, 0.0711], ["N", 0.8333, 0.6667, 0.0711], ["N", 0.8333, 0.1667, 0.0711], ["Ga", 0.0, 0.5, 0.1141], ["Ga", 0.1667, 0.8333, 0.1141], ["Ga", 0.0, 0.0, 0.1141], ["Ga", 0.1667, 0.3333, 0.1141], ["Ga", 0.3333, 0.6667, 0.1141], ["Ga", 0.3333, 0.1667, 0.1141], ["Ga", 0.5, 0.5, 0.1141], ["Ga", 0.6667, 0.8333, 0.1141], ["Ga", 0.5, 0.0, 0.1141], ["Ga", 0.6667, 0.3333, 0.1141], ["Ga", 0.8333, 0.6667, 0.1141], ["Ga", 0.8333, 0.1667, 0.1141], ["N", 0.1667, 0.6667, 0.1282], ["N", 0.3333, 1.0, 0.1282], ["N", 0.1667, 0.1667, 0.1282], ["N", 0.3333, 0.5, 0.1282], ["N", 0.5, 0.8333, 0.1282], ["N", 0.5, 0.3333, 0.1282], ["N", 0.6667, 0.6667, 0.1282], ["N", 0.8333, 1.0, 0.1282], ["N", 0.6667, 0.1667, 0.1282], ["N", 0.8333, 0.5, 0.1282], ["N", 0.0, 0.8333, 0.1282], ["N", 1.0, 0.3333, 0.1282], ["Ga", 0.1667, 0.6667, 0.1712], ["Ga", 0.3333, 1.0, 0.1712], ["Ga", 0.1667, 0.1667, 0.1712], ["Ga", 0.3333, 0.5, 0.1712], ["Ga", 0.5, 0.8333, 0.1712], ["Ga", 0.5, 0.3333, 0.1712], ["Ga", 0.6667, 0.6667, 0.1712], ["Ga", 0.8333, 1.0, 0.1712], ["Ga", 0.6667, 0.1667, 0.1712], ["Ga", 0.8333, 0.5, 0.1712], ["Ga", 0.0, 0.8333, 0.1712], ["Ga", 1.0, 0.3333, 0.1712], ["N", 0.0, 0.5, 0.1853], ["N", 0.1667, 0.8333, 0.1853], ["N", 0.0, 0.0, 0.1853], ["N", 0.1667, 0.3333, 0.1853], ["N", 0.3333, 0.6667, 0.1853], ["N", 0.3333, 0.1667, 0.1853], ["N", 0.5, 0.5, 0.1853], ["N", 0.6667, 0.8333, 0.1853], ["N", 0.5, 0.0, 0.1853], ["N", 0.6667, 0.3333, 0.1853], ["N", 0.8333, 0.6667, 0.1853], ["N", 0.8333, 0.1667, 0.1853], ["Ga", 0.0, 0.5, 0.2283], ["Ga", 0.1667, 0.8333, 0.2283], ["Ga", 0.0, 0.0, 0.2283], ["Ga", 0.1667, 0.3333, 0.2283], ["Ga", 0.3333, 0.6667, 0.2283], ["Ga", 0.3333, 0.1667, 0.2283], ["Ga", 0.5, 0.5, 0.2283], ["Ga", 0.6667, 0.8333, 0.2283], ["Ga", 0.5, 0.0, 0.2283], ["Ga", 0.6667, 0.3333, 0.2283], ["Ga", 0.8333, 0.6667, 0.2283], ["Ga", 0.8333, 0.1667, 0.2283], ["N", 0.1667, 0.6667, 0.2423], ["N", 0.3333, 1.0, 0.2423], ["N", 0.1667, 0.1667, 0.2423], ["N", 0.3333, 0.5, 0.2423], ["N", 0.5, 0.8333, 0.2423], ["N", 0.5, 0.3333, 0.2423], ["N", 0.6667, 0.6667, 0.2423], ["N", 0.8333, 1.0, 0.2423], ["N", 0.6667, 0.1667, 0.2423], ["N", 0.8333, 0.5, 0.2423], ["N", 0.0, 0.8333, 0.2423], ["N", 1.0, 0.3333, 0.2423], ["H", 0.3333, 1.0, 0.2647], ["H", 0.1667, 0.1667, 0.2647], ["H", 0.3333, 0.5, 0.2647], ["H", 0.5, 0.8333, 0.2647], ["H", 0.6667, 0.6667, 0.2647], ["H", 0.6667, 0.1667, 0.2647], ["H", 0.8333, 0.5, 0.2647], ["H", 0.0, 0.8333, 0.2647], ["H", 1.0, 0.3333, 0.2647], ["N", 0.3772, 0.7316, 0.8302], ["Ta", 0.671, 0.0028, 0.6774], ["N", 0.7193, 0.9791, 0.9043], ["Ta", 0.1531, 0.6608, 0.9363], ["O", 0.5921, 0.9828, 0.7133], ["N", 0.9231, 0.1478, 0.8556], ["O", 0.8461, 0.0382, 0.7038], ["Ta", 0.4902, 0.6524, 0.8348], ["N", 0.5106, 0.0031, 0.6574], ["O", 0.7326, 0.8754, 0.9584], ["N", 0.6645, 0.8398, 0.6595], ["O", 0.1453, 0.974, 0.7884], ["O", 0.6881, 0.5031, 0.8233], ["O", 0.8307, 0.1671, 0.6577], ["Ta", 0.6395, 0.6896, 0.6892], ["N", 0.3858, 0.494, 0.8605], ["N", 0.9527, 0.008, 0.7626], ["O", 0.014, 0.4899, 0.9633], ["Ta", 0.9425, 0.8611, 0.7973], ["O", 0.9612, 0.5071, 0.7638], ["O", 0.5053, 0.6448, 0.9745], ["O", 0.8749, 0.6626, 0.8771], ["N", 0.4727, 0.666, 0.7088], ["La", 0.1348, 0.5848, 0.8067], ["O", 0.992, 0.3038, 0.7169], ["O", 0.197, 0.5442, 0.7048], ["La", 0.7656, 0.4206, 0.8634], ["O", 0.5156, 0.5431, 0.9187], ["O", 0.3274, 0.3814, 0.7117], ["Ta", 0.8783, 0.3351, 0.9371], ["O", 0.9862, 0.5249, 0.6545], ["N", 0.6566, 0.5284, 0.6993], ["O", 0.1271, 0.6797, 0.8549], ["O", 0.3577, 0.1466, 0.9551], ["O", 0.9488, 0.9729, 0.9011], ["O", 0.4676, 0.9698, 0.8745], ["O", 0.7438, 0.0374, 0.8063], ["Ta", 0.3504, 0.9834, 0.6788], ["La", 0.1641, 0.2884, 0.7564], ["O", 0.6251, 0.4366, 0.7609], ["O", 0.2484, 0.2712, 0.903], ["Ta", 0.6644, 0.5708, 0.7891], ["O", 0.7143, 0.3326, 0.9581], ["La", 0.1695, 0.03, 0.9209], ["O", 0.2066, 0.7655, 0.759], ["O", 0.3228, 0.1981, 0.7586], ["O", 0.9774, 0.412, 0.8422], ["Ta", 0.8218, 0.9624, 0.8714], ["Ta", 0.9662, 0.9575, 0.7249], ["O", 0.0963, 0.8868, 0.731], ["Ta", 0.2806, 0.0118, 0.7595], ["Ta", 0.0139, 0.1769, 0.6821], ["O", 0.2603, 0.8585, 0.9196], ["Ta", 0.8582, 0.0391, 0.9358], ["O", 0.4793, 0.5359, 0.6573], ["O", 0.2884, 0.6558, 0.9594], ["N", 0.1104, 0.1348, 0.7102], ["O", 0.8209, 0.6684, 0.6562], ["Ta", 0.8771, 0.2213, 0.8222], ["O", 0.0279, 0.3113, 0.794], ["N", 0.9774, 0.6061, 0.7076], ["La", 0.5001, 0.3105, 0.7217], ["O", 0.7737, 0.8005, 0.717], ["O", 0.166, 0.3416, 0.659], ["O", 0.4272, 0.0306, 0.7811], ["O", 0.7585, 0.2786, 0.9044], ["O", 0.0163, 0.0301, 0.9584], ["N", 0.8264, 0.1646, 0.9609], ["O", 0.7113, 0.2303, 0.8314], ["O", 0.0029, 0.0471, 0.6546], ["O", 0.342, 0.1303, 0.6588], ["La", 0.1155, 0.3891, 0.8803], ["O", 0.2812, 0.6289, 0.6544], ["O", 0.3723, 0.058, 0.718], ["O", 0.9856, 0.2496, 0.9195], ["O", 0.7417, 0.3409, 0.7086], ["O", 0.8636, 0.7029, 0.7622], ["Ta", 0.8735, 0.3534, 0.7359], ["N", 0.9912, 0.7245, 0.8106], ["Ta", 0.4294, 0.4031, 0.8916], ["Ta", 0.0177, 0.7798, 0.853], ["O", 0.4774, 0.8077, 0.7644], ["O", 0.0134, 0.5094, 0.9111], ["O", 0.4881, 0.5538, 0.7985], ["O", 0.2794, 0.6624, 0.9018], ["O", 0.2976, 0.8014, 0.7043], ["Ta", 0.3249, 0.5017, 0.6842], ["O", 0.532, 0.3113, 0.8858], ["O", 0.6853, 0.3615, 0.6542], ["O", 0.651, 0.7999, 0.8552], ["O", 0.0959, 0.7657, 0.9613], ["N", 0.1854, 0.9267, 0.8718], ["Ta", 0.1441, 0.6578, 0.6783], ["O", 0.2519, 0.5423, 0.7608], ["N", 0.1845, 0.8316, 0.6582], ["O", 0.7668, 0.2079, 0.7592], ["La", 0.5372, 0.1214, 0.9238], ["Ta", 0.795, 0.5092, 0.6796], ["Ta", 0.0134, 0.6884, 0.7459], ["O", 0.9406, 0.9051, 0.8384], ["La", 0.5283, 1.0, 0.8225], ["O", 0.7363, 0.7765, 0.7951], ["Ta", 0.3463, 0.7012, 0.7376], ["La", 0.5165, 0.7493, 0.9286], ["O", 0.5076, 0.9629, 0.9581], ["Ta", 0.284, 0.8233, 0.8781], ["La", 0.7077, 0.9687, 0.7566]]}, "definitions": "The barrier for holes is the channel's valence edge less the insulator's, and that for electrons is the insulator's conduction edge less the channel's. By our own rule, the glass's valence edge passes over one filled level for every 20 anions, which in oxides usually puts it 0.2 to 0.7 eV under the highest, and with nitrogen can put it further. Its conduction edge passes over up to as many empty levels that are spread over fewer than ten atoms.", "run_times": ["r²SCAN and HSE06 on the channel's crystal (4 atoms): 11 s on 16 vCPUs (Intel Xeon).", "melt, quench and vibrations of the glass with PET-MAD, 6 runs (99 atoms): 1,516 to 1,708 s each on 4 vCPUs (AMD EPYC).", "r²SCAN relaxation of the glass in the DFT code, 6 runs (99 atoms): 224 to 492 s each on 16 vCPUs (AMD EPYC, Intel Xeon).", "levels of the glass in the DFT code, once with HSE06 and twice with dielectric-dependent PBE0, 6 runs (99 atoms): 242 to 679 s each on 16 vCPUs (AMD EPYC, Intel Xeon).", "melt and quench of the insulator on the channel with PET-MAD, 10 runs (275 atoms): 923 to 1,655 s each on 16 vCPUs (AMD EPYC, Intel Xeon).", "r²SCAN relaxation of the stack in the DFT code, 10 runs (365 atoms): 432 to 1,088 s each on 16 vCPUs (Intel Xeon)."]}